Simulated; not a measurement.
{"formula": "Fr2NaAcCl6", "space_group": "Fm-3m", "property": "refractive index and optical absorption", "method": {"name": "r²SCAN+rVV10 by independent particles, moved to HSE06's gap, without excitons, local fields, phonons or spin–orbit coupling", "program": "dft", "known_error": "In our tests on 54 crystals with direct gaps over 1.2 eV, it missed the refractive index measured below the gap by 3% on average, while Abbe numbers were about a quarter too high, and absorption near the edge was often only half the measured."}, "notes": ["The onsets rest on HSE06's gap, which is too narrow in such halides, and leave out excitons, which lower a real edge and so take back part of that error. In our tests on five, that gap lay from 1.5 eV under the measured edge of absorption to 0.3 above it.", "The remaining notes are on the crystal's structure and ground state.", "Nearly all the compounds of Fr from which the hull is built are copies of like elements' compounds, so a missing competing phase is likelier than usual.", "The gap of a halide in r²SCAN+rVV10 is typically 25 to 35% too narrow, by our tests."], "structure": {"cell": {"a": 11.099}, "sites": [["Fr", "8c", 0.25, 0.25, 0.25], ["Na", "4a", 0, 0, 0], ["Ac", "4b", 0.5, 0.5, 0.5], ["Cl", "24e", 0.2439, 0, 0]], "relaxed_in": "r²SCAN+rVV10", "starting_structure": "a guess, made by putting other elements into another crystal's structure, with its cell estimated from like compounds, by learned potentials and a fit to DFT's volumes"}, "values": {"refractive_index_at_long_wavelengths": 1.67, "electronic_permittivity": 2.8, "refractive_index_at_589_nm": 1.7, "abbe_number": 46, "onset_of_direct_absorption_at_1_per_μm_eV": 6.47, "onset_above_band_gap_eV": 0.22, "onset_of_direct_absorption_at_10_per_μm_eV": 7.14, "direct_absorption_at_589_nm_per_μm": 0, "efficiency_of_an_ideal_solar_cell_0.5_μm_thick_by_direct_absorption_percent": 0.0}, "ground_state": {"method": "r²SCAN+rVV10", "program": "dft", "energy_above_hull_meV_per_atom": 28, "magnetic_order": "none"}, "notes_on_the_results": {"notes": ["Every transition is moved up by 0.69 eV, which makes the least direct gap 6.26 eV, as in HSE06. That is also its band gap.", "The transition across r²SCAN+rVV10's least direct gap, at Γ, is forbidden or nearly so: its Kane energy 2|p|²/m is under 0.01 eV. The first transition at that point whose mean Kane energy is 1 eV or more lies 0.20 eV higher.", "Up to 13 eV, the mean ε₂, smoothed by 0.1 eV, has peaks of 4.1 at 7.6 eV, 4.0 at 9.1 eV and 4.5 at 10.8 eV."]}, "run_times": {"this_property": ["HSE06 single point with band energies (10 atoms, 16 k-points, bands at 2 k-points): 8 s on 16 vCPUs (AMD EPYC).", "r²SCAN+rVV10 single point with independent-particle optics, 2 runs (10 atoms, 4×4×4 k-mesh): 29 s (1 k-point for the optics, 48 empty bands) and 3.1 min (76 empty bands, k·p interpolation between the k-points) on 4 vCPUs (Intel Xeon).", "Together these used 16 vCPU-minutes."]}}